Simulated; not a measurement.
{"formula": "Ba2MnTaO6", "space_group": "C2/c", "property": "relaxed structure and formation energy", "method": {"name": "r²SCAN+U (U = 1.7 eV on Mn)", "program": "dft", "known_error": "On oxides and halides with a U in our tests, it missed measured formation enthalpies by 0.03 eV per atom and volumes by 1% on average. Its competing phases and elements may have used any of our builds. Put on one zero, their energies agreed within 0.13 meV per atom in nine of ten, but about one magnetic run in fifty ended in another state."}, "notes": ["A learned potential took the relaxation's first steps, and DFT finished it. No distortion of lower symmetry was looked for, except any that an order of spins or orbitals brings, so the crystal may be unstable against one.", "The values with spin–orbit coupling rest on a further run, with no atom moved and the spins started along c. All the others leave it out.", "The hull is built from a list of measured and predicted phases of these elements, in the same method. Most of those were relaxed by a learned potential and then loosely by DFT, which in a few left the potential's cell as it was.", "The energies of the metals with a U, and of O₂, F₂ and Cl₂, each have a shift that is fitted to measured formation enthalpies.", "A label such as O1 counts that element's sites, in the structure's order.", "The formation energy is relative to bcc Ba, Mn's fitted energy, bcc Ta and O₂'s fitted energy.", "The relaxed crystal is itself among the listed phases, one from the Materials Project.", "Its gap is called direct or indirect in the zone of the magnetic cell, which is twice as large as the crystal's primitive cell and folds its bands.", "In our tests on oxides, the gap in r²SCAN with a U missed measured ones by 0.5 eV on average, and was about as often too wide as too narrow.", "r²SCAN+U can choose the wrong magnetic order, or give one to a crystal that really has none."], "caution": "Some of these results are doubtful; see the notes after them.", "structure": {"cell": {"a": 9.826, "b": 5.825, "c": 9.851, "beta": 107.7}, "sites": [["Ba", "8f", 0.1249, 0.2402, 0.6254], ["Mn", "4c", 0.25, 0.25, 0], ["Ta", "4e", 0, 0.2641, 0.25], ["O", "8f", 0.1187, 0.0352, 0.3702], ["O", "8f", 0.1259, 0.4798, 0.8723], ["O", "8f", 0.1262, 0.2676, 0.1236]], "relaxed_in": "r²SCAN+U (U = 1.7 eV on Mn)", "before_relaxation": {"source": "a calculated one from the Alexandria database", "space_group": "C2/c", "cell": {"a": 9.954, "b": 5.888, "c": 9.977, "beta": 107.87}, "sites": [["Ba", "8f", 0.125, 0.2415, 0.6253], ["Mn", "4c", 0.25, 0.25, 0], ["Ta", "4e", 0, 0.2628, 0.25], ["O", "8f", 0.1186, 0.034, 0.3703], ["O", "8f", 0.1255, 0.4814, 0.8719], ["O", "8f", 0.1255, 0.2671, 0.1243]]}}, "values": {"formation_energy_eV_per_atom": -3.073, "energy_above_hull_meV_per_atom": 4, "band_gap_eV": 1.18, "gap_is_direct": false, "least_direct_gap_eV": 1.19, "density_g_per_cm3": 7.5, "volume_Å3_per_atom": 13.43, "magnetic_order": "antiferromagnetic", "kind_of_order_is_decided_in_this_method": true, "net_moment_μB_per_formula_unit": 0.0, "formation_energy_with_spin_orbit_eV_per_atom": -3.072, "band_gap_with_spin_orbit_eV": 1.18, "dimensions_of_bonding": 3, "is_polar": false, "nearest_neighbours_Å": {"Ta–O": 1.92, "Mn–O": 1.97, "Ba–O": 2.77}, "neighbours": {"Ba": "12 O at 2.77 to 2.98 Å [BaO₁₂ cuboctahedron]", "Mn": "6 O (2 at 1.97, 2 at 1.98 and 2 at 2.25 Å) [MnO₆ octahedron, uneven bonds]", "Ta": "6 O (2 at 1.92, 2 at 2.01 and 2 at 2.07 Å) [TaO₆ octahedron]", "O1": "1 Ta at 1.92 Å, 1 Mn at 2.25 Å (Ta–O–Mn 176°) and 4 Ba at 2.77 to 2.91 Å", "O2": "1 Mn at 1.98 Å, 1 Ta at 2.07 Å (Mn–O–Ta 176°) and 4 Ba at 2.80 to 2.98 Å", "O3": "1 Mn at 1.97 Å, 1 Ta at 2.01 Å (Mn–O–Ta 176°) and 4 Ba at 2.87 to 2.96 Å"}, "shortest_distances_of_other_pairs_Å": {"Ba–Mn": 3.48, "Ba–Ta": 3.5, "Ba–Ba": 3.97, "Mn–Ta": 3.97}, "lowest_mixture_of_other_formulas": [{"formula": "Ba3MnTa2O9", "space_group": "P-3m1", "share_of_atoms": 0.75, "formation_energy_eV_per_atom": -3.257, "structure_is_from": "the Materials Project"}, {"formula": "BaMnO3", "space_group": "P6_3mc", "share_of_atoms": 0.25, "formation_energy_eV_per_atom": -2.539, "structure_is_from": "the Materials Project"}], "energy_above_that_mixture_meV_per_atom": 4}, "notes_on_the_results": {"notes": ["Through its 12 O, Ba shares faces with 6 Ba, 4 Mn and 4 Ta, and corners with 12 Ba. Through its 6 O, Mn shares faces with 8 Ba, and corners with 6 Ta. Through its 6 O, Ta shares faces with 8 Ba, and corners with 6 Mn.", "Another structure of this formula, one from the Materials Project in space group I4/mmm, lies 2 meV per atom below the crystal, which counts as a tie, and has nearly the same volume.", "Occupations of the d shells' natural orbitals, out of 1 for each spin, with U = 1.7 eV on Mn: Mn, majority 1.00, 0.99 × 2, 0.98, 0.46 and minority 0.23, 0.13, 0.09, 0.07 × 2.", "The electrons with a U may settle in several states, and this is the lowest that a search found in this cell."]}, "run_times": {"relaxation_and_ground_state": ["The learned potential PET-OMat, first guess at the structure, which DFT may not use (20 atoms): 9 s on 4 vCPUs (Intel Xeon).", "r²SCAN+U single point, 3 runs (20 atoms, 32 k-points, spin-polarised): from 20 s (light settings) to 25 s on 4 vCPUs (AMD EPYC), summing to 67 s.", "r²SCAN+U single point, 12 runs (spin-polarised): from 11 s (40 atoms, 12 k-points, light settings) to 47 s (40 atoms, 96 k-points) on 16 vCPUs (AMD EPYC), summing to 4.1 min.", "r²SCAN+U search for the lowest filling of the orbitals, 2 runs (spin-polarised, light settings): 20 s (20 atoms, 15 k-points) and 23 s (40 atoms, 9 k-points) on 4 vCPUs (AMD EPYC).", "r²SCAN+U relaxation (20 atoms, 32 k-points, spin-polarised, 7 steps): 17 s on 16 vCPUs (AMD EPYC).", "r²SCAN+U single point with band energies, 3 runs (40 atoms, spin-polarised): from 15 s (12 k-points, bands at 11 k-points) to 71 s (96 k-points, bands at 72 k-points) on 16 vCPUs (AMD EPYC), summing to 2.3 min.", "r²SCAN+U+SOC single point with band energies (40 atoms, 12 k-points, bands at 11 k-points): 53 s on 16 vCPUs (AMD EPYC).", "Together these used 2.2 vCPU-hours."]}}